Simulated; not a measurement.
{"property": "migration barrier of a dopant or an impurity", "host": "LiTaO3", "host_structure": "rhombohedral", "guest": "Mn", "defect": "interstitial Mn", "charge": 3, "unpaired_electrons": 4, "choice_of_charge": "A rough first look in r²SCAN tried the charges +3, +2, +1 and 0, and set aside +1 and 0, for which it had no lowest form that held its carriers. This one was taken as the lowest of the rest over part of the gap. It needn't be the stable one at a given Fermi level.", "definition": "The highest point of the lowest path that was found on which the guest can travel without end in at least one direction, counted from the defect's lowest form (a form is a relaxed local minimum), at a fixed charge and spin. As for diffusion in equilibrium, the path needn't pass through that form, though a guest that starts there has to get out of it first. The guest may take a host atom's site while that atom stays beside it (within 3.3 Å for the lowest form, unless the path has a lower one, and about 4.7 Å on the way, or 0.3 Å more in the larger cell). It leaves out the energy to form the defect, and any trapping at others.", "method": "Plane-wave PAW DFT in our DFT code, on the host's r²SCAN lattice, with the supercell fixed and all atoms free. Forms were relaxed from many starts and joined by climbing-image elastic bands, in r²SCAN at 420 eV, in 80 sites with one mean-value k-point. The search then went on from its low forms and hops in 250 sites with the Γ point. In all it took 160 relaxations and 105 bands in r²SCAN. r²SCAN's barrier is from single points on the deciding structures, at 520 eV with one mean-value k-point. HSE06's adds to each of those the change from r²SCAN to HSE06 in the 80-site cell, where both relaxed the forms and the bands. HSE06 had no search of its own. The number of unpaired electrons was held, and a path on which it changes could be lower. A charged cell has a uniform background, and no correction, which would nearly cancel in a barrier. There is no zero-point, thermal, spin–orbit or added dispersion term.", "known_errors": "Against measured barriers of interstitials, r²SCAN missed 13 in covalent semiconductors, mostly silicon, by 0.11 eV on average (at worst 0.75 too low); 5 of H, Li and He in TiO₂, SnO₂ and In₂O₃ by 0.42 eV on average (at worst 1.15 too low); and 10 loosely measured ones, most in nitrides, by 0.43 eV on average (at worst 1.15 too low). HSE06 did about as well. None was of a halogen or in HfO₂, ZrO₂ or Al₂O₃, and a measured barrier can include trapping or be along a harder direction. The search can miss a lower form or path. A second one, with other random starts and twice the effort, moved 3 of 97 barriers by over 0.1 eV. VASP, on the same structures, came within 0.02 eV of 18 r²SCAN barriers of closed-shell defects in hosts with a gap, on average, and 0.11 at worst.", "migration_barrier_eV": {"r2SCAN": 1.74, "HSE06": 1.73}, "r2SCAN_barrier_is_for_travel": "within the (0 0 1) plane", "directions": {"about": "These are r²SCAN's as relaxed, and those by extent count from form A. Directions and planes are in the conventional cell, and stand for their equivalents, which together may span more dimensions than one path does. All but the lowest had a lighter search, and so are upper bounds.", "r2SCAN_barriers_by_extent_of_travel_eV": {"within the (0 0 1) plane": 1.74, "in all three dimensions": 2.39}}, "path": {"about": "Structures and energies here are r²SCAN's as relaxed, before the final single points, and energies count from form A. A letter stands for all of a form's copies by symmetry, and a hop may be taken either way. Up to five of the lowest forms are listed, with those on the path. Other atoms than those named may lie well off their sites.", "forms": {"A": {"r2SCAN_energy_eV": 0.0, "is": "Mn on a site of Li, with a displaced Li atom 3.0 Å from it. Nearest to the guest are 6 O at 1.93 to 2.24 Å."}, "B": {"r2SCAN_energy_eV": 0.42, "is": "Mn between the sites, with a displaced Li atom 3.6 Å from it. Nearest to the guest are 6 O at 1.93 to 2.29 Å."}, "C": {"r2SCAN_energy_eV": 0.62, "is": "Mn 0.4 Å from a site of Li, with a displaced Li atom 2.2 Å from it. Nearest to the guest are 6 O at 1.90 to 2.17 Å and 1 Li at 2.20 Å."}, "D": {"r2SCAN_energy_eV": 0.64, "is": "Mn between the sites. Nearest to the guest are 6 O at 1.91 to 2.14 Å and 1 Li at 2.25 Å."}, "E": {"r2SCAN_energy_eV": 1.4, "is": "Mn on a site of Ta, with a displaced Li atom 2.4 Å from it, and a host atom on another element's site. Nearest to the guest are 5 O at 1.90 to 2.04 Å and 1 O at 2.32 Å."}, "F": {"r2SCAN_energy_eV": 1.54, "is": "Mn between the sites, with a displaced Li atom 2.5 Å from it. Nearest to the guest are 4 O at 1.81 to 1.97 Å."}}, "hops": [{"hop": 1, "between": ["B", "A"], "largest_moves": "Mn by 1.6 Å", "r2SCAN_energies_along_it_eV": [0.42, 0.44, 0.69, 0.89, 0.68, 0.16, 0.0]}, {"hop": 2, "between": ["D", "B"], "largest_moves": "Li by 2.9 Å", "r2SCAN_energies_along_it_eV": [0.64, 0.77, 1.01, 1.14, 0.97, 0.64, 0.49, 0.42]}, {"hop": 3, "between": ["D", "F"], "largest_moves": "Mn by 1.7 Å and Li by 1.4 Å", "r2SCAN_energies_along_it_eV": [0.64, 0.7, 0.81, 1.35, 1.74, 1.57, 1.54], "is_the_highest": true}, {"hop": 4, "between": ["F", "C"], "largest_moves": "Mn by 1.2 Å", "r2SCAN_energies_along_it_eV": [1.54, 1.62, 1.29, 0.8, 0.62]}], "a_sequence_of_hops_that_repeats": [1, 2, 3, 4, 4, 3, 2, 1], "at_the_highest_saddle": "Nearest to the guest are 4 O at 1.82 to 2.06 Å."}, "r2SCAN_as_relaxed_by_sites_in_the_supercell_eV": {"80": 1.69, "250": 1.74, "80, for the larger cell's form and saddle": 1.68}, "structures": {"about": "The cells are the host's r²SCAN ones. The atoms are those within 4.5 Å of the guest, in Å from it, as r²SCAN relaxed them. The saddle needn't lie beside the lowest form.", "space_group": "R3c (161)", "conventional_cell_ang": [[5.137, 0.0, 0.0], [-2.568, 4.449, 0.0], [0.0, 0.0, 13.802]], "supercell_ang": [[0.0, 0.0, -13.802], [0.0, 14.829, 4.601], [12.842, 7.414, -4.601]], "lowest_form": ["Mn 0.00 0.00 0.00", "O -0.83 -1.56 0.77", "O 1.80 -0.02 0.78", "O 0.63 1.33 -1.33", "O -1.44 -0.15 -1.35", "O -0.91 1.70 0.84", "O 0.94 -1.38 -1.50", "Ta 0.04 -0.02 -2.91", "Li 0.06 -2.98 -0.54", "Ta -2.62 -1.54 -0.48", "Ta -0.01 3.07 -0.49", "Ta 2.67 -1.52 -0.53", "O -3.16 -0.05 0.82", "O 1.62 -2.75 0.79", "O 1.58 2.82 0.82", "Ta -2.59 1.50 1.80", "Ta 2.59 1.53 1.79", "O -1.62 0.22 3.12", "O 1.02 1.33 3.12", "O 0.70 -1.51 3.16", "Ta 0.09 -3.00 2.00", "Li -2.54 1.49 -2.13", "Li 2.61 1.49 -2.12", "O -1.79 -2.97 -1.47", "O -1.62 3.17 -1.49", "O 3.58 -0.16 -1.48", "Li 0.01 2.98 2.51", "Li -2.58 -1.45 2.54", "Li 2.62 -1.47 2.50", "Li 0.02 -2.97 -2.60", "Ta 0.01 0.04 4.10", "O -0.96 1.32 -3.76", "O 1.68 0.20 -3.77", "O -0.63 -1.52 -3.82", "O -3.42 -2.75 0.84", "O -0.58 -4.38 0.77"], "highest_saddle": ["Mn 0.00 0.00 0.00", "O -0.02 -1.37 -1.21", "O 0.85 0.65 1.48", "O -1.18 -0.99 1.12", "O 0.08 1.86 -0.88", "O 2.12 0.27 -0.88", "Li -1.06 0.40 -2.09", "Ta 1.90 1.99 0.05", "O -1.80 1.65 1.37", "Ta -0.91 0.48 2.61", "Li 1.82 -1.18 1.84", "O -2.69 0.28 -0.99", "Ta -0.86 -2.80 -0.01", "O 0.76 -2.80 1.29", "Ta 1.77 -1.15 -2.36", "O 0.74 0.16 -3.34", "Li -0.83 3.29 0.69", "O -2.48 -2.45 -0.95", "Li -3.38 -1.13 0.60", "O 1.11 3.29 1.31", "O 0.11 -0.94 3.60", "O 2.67 -2.42 -1.05", "Ta -3.38 1.81 -0.03", "O -1.78 -0.92 -3.34", "O 3.38 1.67 1.28", "Li 1.76 1.84 3.08", "O -2.35 3.12 -0.97", "O -1.44 1.78 -3.31", "O 3.70 -1.19 1.34", "Ta -0.81 3.30 -2.32", "O -0.13 1.82 3.71", "Li -0.78 -2.67 3.08", "Ta -3.40 -1.17 -2.34", "O -0.13 -4.19 -1.00", "O 2.76 3.21 -1.03", "O 1.12 -2.67 -3.31", "O -2.45 0.20 3.66", "O -1.74 -3.88 1.34", "O 2.72 0.14 3.55"]}, "warnings_in_any_run_including_those_set_aside": {"cutoff_below_recommended": "The cutoff of 420 eV is below the recommended 500 eV.", "changed_orbitals": "An atom's p, d or f electrons moved to other orbitals or atoms between two SCF runs.", "changed_spin": "The magnetic moment of an atom or the cell changed by 0.2 Bohr magnetons between two SCF runs.", "neb_electronic_states": "The barrier may be based on energies from two different electronic states.", "neb_end_point": "The first end point has a residual force of 1.15 eV/Å, so the barrier from this end point is underestimated.", "barrier_in_doubt": "The path is highest at an end point, so it has no barrier, to the accuracy of force_tolerance."}, "run_times": ["a first look at one charge, with several r²SCAN relaxations side by side, in our DFT code (81 atoms): 611 s on 16 vCPUs (AMD EPYC).", "a stretch of the search, which is many r²SCAN relaxations and elastic bands, in our DFT code, 6 runs (81 to 251 atoms): 2,653 to 6,671 s each on 16 vCPUs (AMD EPYC).", "r²SCAN single point, in our DFT code, 4 runs (81 atoms): 15 to 26 s each on 16 vCPUs (AMD EPYC).", "r²SCAN single point, at the higher cutoff and on the finer mesh, in our DFT code, 5 runs (251 atoms): 110 to 124 s each on 16 vCPUs (AMD EPYC).", "relaxations in r²SCAN and then in HSE06, in our DFT code (81 atoms): 190 s on 16 vCPUs (AMD EPYC).", "elastic bands in r²SCAN and then in HSE06, with their ends' relaxations, in our DFT code, 4 runs (81 atoms): 609 to 712 s each on 16 vCPUs (AMD EPYC).", "HSE06 single point, in our DFT code (81 atoms): 81 s on 16 vCPUs (AMD EPYC)."]}